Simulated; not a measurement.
{"title": "First ligand exchange, on α-cristobalite SiO₂(101) with 4.9 single silanols per nm²: SiMeCl₃ binds at O–H and loses Cl as HCl, helped by one pyridine from the gas, which leaves bound to the hydrogen halide", "sort": "first ligand exchange", "process": "Steps of this sort occur in a precursor's half-cycle of atomic layer deposition. These molecules and this surface are one of many combinations that were calculated for comparison, and need not be a working process.", "equation": "O–H* + SiMeCl₃ + pyridine → O–SiMeCl₂* + pyridine·HCl", "notation": "A star marks what is bound to the surface. Me is methyl. Energies from the gas include the helping molecule's own adsorption.", "surface": "α-cristobalite SiO₂(101) with 4.9 single silanols per nm²", "molecules": ["SiMeCl₃, trichloro(methyl)silane", "pyridine"], "series": [{"series": "on α-cristobalite SiO₂(101) with 4.9 single silanols per nm²: a precursor of Si binds at O–H and loses Cl as HCl, helped by one pyridine from the gas, which leaves bound to the hydrogen halide", "what_changes": "the rest of the precursor", "here": "SiMeCl₃"}, {"series": "on α-cristobalite SiO₂(101) with 4.9 single silanols per nm²: SiMeCl₃ binds at O–H and loses Cl as HCl, with or without a helper, whose own adsorption counts in energies from the gas", "what_changes": "the helping molecule", "here": "one pyridine from the gas, which leaves bound to the hydrogen halide"}], "method": {"slab": "The slab was cut from the bulk crystal, with two sheets of tetrahedra. Its lowest layers are held at the bulk's places, and their cut bonds are capped with H. Its top was annealed with the learned potential PET-MAD-S 1.6, and r²SCAN+rVV10 then chose among several forms. The cell has r²SCAN+rVV10's own lattice constants. For this record DFT relaxed all but the 40 held atoms of the slab's 112 (Si₃₂H₁₆O₆₄), in a periodic cell of 12.86 by 12.86 Å at 99° (1.63 nm²) that is 27.5 Å high. Any DFT that went into making the slab beforehand, as for its lattice constants, was done in our DFT code, another plane-wave PAW code.", "dft": "Plane-wave PAW DFT in VASP 6.6.1, with a cutoff of 500 eV, the Γ point alone, Gaussian smearing of 0.01 eV and a dipole correction. Each gas is one molecule in a box, at the same cutoff. The PAW datasets are VASP's C_GW_new, Cl_h, H_GW, N_GW_new, O_GW_new and Si, whose projectors are applied in real space on slabs. Structures were converged on r²SCAN+rVV10's own forces, to 0.03 eV/Å unless a doubt says otherwise, by our optimiser, in which a learned potential only chooses the next point. Each energy is then a single point from a fresh start, with its total moment held at a whole number. Where a closed shell on a slab had orbitals that polarise easily, or a narrow gap, a start with opposed moments was tried too, and a triplet if that won, if the gap was narrow or, in r²SCAN+rVV10, if one atom had filled and empty levels close together. A molecule with a small gap was tried at other total moments. Other methods began from r²SCAN+rVV10's moments, and on a slab kept an open shell's total. The lowest state is given, and that search can miss a lower one. The values in HSE06-D3(BJ), rev-vdW-DF2 and RPBE are such single points on r²SCAN+rVV10's structures, and not those methods' own minima or saddles. RPBE has no dispersion term, so can put a state that dispersion binds, as it does a large adsorbed molecule, far too high. Short launches in RPBE start each run, seed its spins, and print the charges of r²SCAN+rVV10's orbitals, which they then hold still. Their energies and forces, of which VASP can warn, aren't used.", "search": "Paths were searched with the potential PET-MAD (PET-MAD-S 1.6, learned from r²SCAN without spin), with D3(BJ) added. From 4 choices of reacting atoms it relaxed 224 poses with the bonds half made, tried to climb from 32 of them to saddles, and drove the bonds from 20 other starts, and found 19 paths, repeats included. A second learned potential made 186 further searches for saddles and relaxed 200 poses of the adsorbed gas. The path that is given began as the second potential's proposal. 10 of the lowest paths were then tried in DFT. The record gives one that runs downhill from the gas if there is one, and otherwise the lowest, preferring those without side reactions. Each saddle has a negative curvature in DFT, and was followed down on both sides. A lower path, or another reaction altogether, may exist. Any barrier between the gas and the path's start wasn't searched for in DFT.", "clusters": "A value “on a cluster” is the slab's in HSE06-D3(BJ), plus the named method's less HSE06-D3(BJ)'s on C6H12Cl3NOSi2, which is cut from each structure around the reacting atoms, with H on its 3 cut bonds. A gas is its own cluster. Those runs are PySCF's, all-electron and scalar-relativistic (X2C), with density fitting and no counterpoise correction. The functionals are in x2c-TZVPPall with added diffuse functions, and the VV10 and rVV10 terms are evaluated on densities that were converged without them. Whatever the cluster leaves out, such as most of a molecule's binding by dispersion, stays the hybrid's. As a test of the cut, the change from r²SCAN+rVV10 to HSE06-D3(BJ) in the barrier differs by 0.11 eV between cluster and slab, or 18% of that value. In six other cases, ωB97M-V's values on a cluster lay a mean 0.07 eV (6%) from its values on the whole slab in our DFT code, mostly binding more, and 0.19 eV (25%) for one adsorption.", "zero_point_terms": "They are harmonic, from the vibrations of 16 atoms at and around the reacting bonds, with all the others held. Each is for r²SCAN+rVV10's own states, and needn't suit a method whose value is between others. None is given for a value whose free molecule isn't wholly among those atoms. DFT's are from central differences of 0.03 Å, which soften the turning of an X–H, so that a free H₂'s or HF's reads up to about 200i cm⁻¹. "}, "known_errors": ["This sort of step missed our check against measurements. Against 4 measured apparent activation energies, of silanes with silica's OH and of water with Al–CH₃, with zero-point terms added, r²SCAN+rVV10 was off by 0.27 eV on average (31% of their mean size), and too low in 2. On the same structures the error was 0.26 eV (30%) in HSE06-D3(BJ), 0.28 eV (33%) in rev-vdW-DF2, 0.48 eV (56%) in RPBE. Of 5 differences over 0.3 eV between those cases, r²SCAN+rVV10 had the right sign in 3, and was off by 0.45 eV (55%) on average. One reference was measured in supercritical CO₂, and one is our slope through two measured rates. No barrier of a metal precursor, or on a nitride, was checked. As a rough test of energies, one molecule's ligand exchanges in r²SCAN+rVV10 released this share of a whole cycle's measured heat, which includes the film's condensation: 72% for Al₂O₃. These checks, and any counts of repeated searches, are from calculations in our DFT code, another code. On our DFT code's structures for 81 cases, VASP's barriers and energies differed from that code's by a mean 0.016 eV in r²SCAN+rVV10 (1.4% of their mean size), by 0.009 eV or less in HSE06-D3(BJ) and RPBE (under 1%), and by 0.031 eV in rev-vdW-DF2 (3%). In the 38 quickest of 64 cases that were repeated whole, r²SCAN+rVV10's values differed by a median 0.013 eV (1%). But three of those searches ended with another path or site, and had values up to fourfold, or 1.5 eV, apart.", "In 97 random steps of this kind, searched with one potential, a second search with twice the tries found a path more than 0.1 eV lower, or one with no barrier, in 16, where barriers averaged 0.9 eV. Three slower ones hadn't ended, and neither search can find a mechanism that wasn't among its routes.", "In our DFT code, a finer k-mesh moved barriers and reaction energies by under 0.01 eV on average (under 1%), and by 0.17 eV at most.", "Energies are electronic ones, extrapolated to no smearing, with no zero-point, thermal or entropy terms and no spin–orbit coupling. They hold for this slab and coverage, and the slab's size wasn't varied for this case."], "reacting_bonds": {"site_and_mechanism": "at an OH bonded to one Si, with that group's own hydrogen, with pyridine taking the proton", "bonds_to_form": ["Si113–O105"], "bonds_to_break": ["O105–H109", "Si113–Cl118"], "pairs_that_the_search_drew_together": ["H109–N124", "H109–Cl118"]}, "outcome": "One saddle was found on the path. The path's largest rise is from the path's end to the products apart.", "values": [{"quantity": "barrier", "definition": "The energy of the saddle less that of the adsorbed complex. The path itself starts 0.25 eV above the latter, and no barrier between those two was calculated.", "eV": {"r²SCAN+rVV10": 0.63, "HSE06-D3(BJ)": 0.63, "rev-vdW-DF2": 0.6, "RPBE": 0.87, "ωB97M-V on a cluster": 0.56}, "agreement": "The slab's 3 methods with dispersion span 0.03 eV, or 5% of r²SCAN+rVV10's value.", "zero_point_term_to_add_eV": {"r²SCAN+rVV10": -0.01}}, {"quantity": "saddle's energy from the gas", "definition": "The energy of the saddle less that of the reactants apart. It's negative where the saddle lies below the gas's level.", "eV": {"r²SCAN+rVV10": -0.78, "HSE06-D3(BJ)": -0.87, "rev-vdW-DF2": -0.76, "RPBE": 0.88, "ωB97M-V on a cluster": -0.83}, "agreement": "The slab's 3 methods with dispersion agree on the sign, and span 0.11 eV, or 14% of r²SCAN+rVV10's value. RPBE, without dispersion, has the opposite sign to r²SCAN+rVV10."}, {"quantity": "reverse barrier", "definition": "The energy of the saddle less that of the path's end.", "eV": {"r²SCAN+rVV10": 1.56, "HSE06-D3(BJ)": 1.57, "rev-vdW-DF2": 1.41, "RPBE": 1.35, "ωB97M-V on a cluster": 1.6}, "agreement": "The slab's 3 methods with dispersion span 0.16 eV, or 10% of r²SCAN+rVV10's value.", "zero_point_term_to_add_eV": {"r²SCAN+rVV10": -0.08}}, {"quantity": "largest rise", "definition": "Each method's own largest rise from one state to a later one, between the reactants and the products, among the states that it calculated. In r²SCAN+rVV10 it's from the path's end to the products apart.", "eV": {"r²SCAN+rVV10": 1.44, "HSE06-D3(BJ)": 1.45, "rev-vdW-DF2": 1.33, "RPBE": 0.88, "ωB97M-V on a cluster": 1.54}, "agreement": "The slab's 3 methods with dispersion span 0.12 eV, or 8% of r²SCAN+rVV10's value."}, {"quantity": "adsorption energy", "definition": "The energy of the adsorbed complex less that of the reactants apart. It's negative where the gas binds, before it reacts. Only places near the reacting sites were searched.", "eV": {"r²SCAN+rVV10": -1.42, "HSE06-D3(BJ)": -1.5, "rev-vdW-DF2": -1.36, "RPBE": 0.01, "ωB97M-V on a cluster": -1.39}, "agreement": "The slab's 3 methods with dispersion agree on the sign, and span 0.14 eV, or 10% of r²SCAN+rVV10's value."}, {"quantity": "reaction energy", "definition": "The energy of the products apart less that of the reactants apart. It's negative where the step releases energy. The surface after was relaxed from this path's end, and may not be in its lowest form.", "eV": {"r²SCAN+rVV10": -0.91, "HSE06-D3(BJ)": -0.98, "rev-vdW-DF2": -0.83, "RPBE": -0.41, "ωB97M-V on a cluster": -0.89}, "agreement": "The slab's 3 methods with dispersion agree on the sign, and span 0.15 eV, or 16% of r²SCAN+rVV10's value. RPBE, without dispersion, has the same sign as r²SCAN+rVV10."}, {"quantity": "reaction energy to the lowest product found", "definition": "The same equation's energy, to the lowest product of a separate search over sites and conformers, which a learned potential proposed and DFT relaxed. No path to that product was calculated. This case's series take this value. Its route or site, before it relaxed: at an OH bonded to one Si, with that group's own hydrogen, with pyridine taking the proton. In it O98 is bonded to Si113 and Si74; Si113 is bonded to O98, C114, Cl118 and Cl120.", "eV": {"r²SCAN+rVV10": -1.06, "HSE06-D3(BJ)": -1.14, "rev-vdW-DF2": -0.98, "RPBE": -0.42}, "agreement": "The slab's 3 methods with dispersion agree on the sign, and span 0.16 eV, or 15% of r²SCAN+rVV10's value. RPBE, without dispersion, has the same sign as r²SCAN+rVV10."}, {"quantity": "reaction energy before anything leaves", "definition": "The energy of the path's end less that of the reactants apart.", "eV": {"r²SCAN+rVV10": -2.34, "HSE06-D3(BJ)": -2.43, "rev-vdW-DF2": -2.17, "RPBE": -0.47, "ωB97M-V on a cluster": -2.42}, "agreement": "The slab's 3 methods with dispersion agree on the sign, and span 0.26 eV, or 11% of r²SCAN+rVV10's value. RPBE, without dispersion, has the same sign as r²SCAN+rVV10."}, {"quantity": "desorption energy of what leaves", "definition": "The energy of the products apart less that of the path's end. It includes the surface's relaxation afterwards, and no barrier to it was searched for.", "eV": {"r²SCAN+rVV10": 1.44, "HSE06-D3(BJ)": 1.45, "rev-vdW-DF2": 1.33, "RPBE": 0.07, "ωB97M-V on a cluster": 1.54}, "agreement": "The slab's 3 methods with dispersion agree on the sign, and span 0.12 eV, or 8% of r²SCAN+rVV10's value. RPBE, without dispersion, has the same sign as r²SCAN+rVV10."}], "rate_constants": {"about": "log₁₀ of rates in s⁻¹ over one saddle at one site, by harmonic transition-state theory. Each takes its method's energies, and r²SCAN+rVV10's quantum vibrations of the atoms that the zero-point terms cover, with those under 50 cm⁻¹ raised to that. The spread is that of the methods with dispersion. It isn't the whole error, since tunnelling, other paths, anharmonic motion and the other atoms' entropy are left out. None is given where a barrier is too low for the theory, or from a molecule that the method binds by under 3kT. They haven't been checked against measurements, and aren't rates of growth or etching.", "tables": [{"of": "From the adsorbed complex over the saddle. The molecule can desorb instead, so this doesn't rank gases by how readily they react. Another stretch of the step rises by more than this barrier, so the whole step can be slower.", "rates": [{"celsius": 100, "log10_per_second": {"r²SCAN+rVV10": 3.3, "HSE06-D3(BJ)": 3.3, "rev-vdW-DF2": 3.7, "RPBE": null, "ωB97M-V on a cluster": 4.2}, "spread_in_decades": 0.9}, {"celsius": 200, "log10_per_second": {"r²SCAN+rVV10": 5.0, "HSE06-D3(BJ)": 5.0, "rev-vdW-DF2": 5.3, "RPBE": null, "ωB97M-V on a cluster": 5.7}, "spread_in_decades": 0.7}, {"celsius": 300, "log10_per_second": {"r²SCAN+rVV10": 6.1, "HSE06-D3(BJ)": 6.1, "rev-vdW-DF2": 6.4, "RPBE": null, "ωB97M-V on a cluster": 6.7}, "spread_in_decades": 0.6}, {"celsius": 400, "log10_per_second": {"r²SCAN+rVV10": 6.9, "HSE06-D3(BJ)": 6.9, "rev-vdW-DF2": 7.1, "RPBE": null, "ωB97M-V on a cluster": 7.4}, "spread_in_decades": 0.5}]}, {"of": "Backwards from the path's end over the saddle. The molecule can desorb instead, so this doesn't rank gases by how readily they react.", "rates": [{"celsius": 100, "log10_per_second": {"r²SCAN+rVV10": -7.8, "HSE06-D3(BJ)": -7.9, "rev-vdW-DF2": -5.8, "RPBE": null, "ωB97M-V on a cluster": -8.3}, "spread_in_decades": 2.5}, {"celsius": 200, "log10_per_second": {"r²SCAN+rVV10": -3.5, "HSE06-D3(BJ)": -3.7, "rev-vdW-DF2": -2.0, "RPBE": null, "ωB97M-V on a cluster": -4.0}, "spread_in_decades": 2.0}, {"celsius": 300, "log10_per_second": {"r²SCAN+rVV10": -0.8, "HSE06-D3(BJ)": -0.9, "rev-vdW-DF2": 0.5, "RPBE": null, "ωB97M-V on a cluster": -1.1}, "spread_in_decades": 1.6}, {"celsius": 400, "log10_per_second": {"r²SCAN+rVV10": 1.2, "HSE06-D3(BJ)": 1.1, "rev-vdW-DF2": 2.3, "RPBE": null, "ωB97M-V on a cluster": 0.9}, "spread_in_decades": 1.4}]}]}, "notes": ["HSE06-D3(BJ)'s exact exchange is on VASP's coarser grid (PRECFOCK = Fast). "], "states": {"about": "All of these are r²SCAN+rVV10's, unless a key names another method. An atom's number is its place in the cell, and a bonded neighbour is any atom within about 1.3 times the sum of the covalent radii, which at a saddle can be a mere contact. Energies count from the surface before the step, with any arriving gas far away. An imaginary wavenumber is from DFT's curvature along a direction that the optimiser's model gave, so its size is roughly a lower limit. Stiff vibrations are the harmonic ones above 1300 cm⁻¹, of the atoms around the reacting bonds alone. A slab's gap and edges are those of the whole thin slab at its k-points, surface states and underside included, so they aren't the material's own. Where a molecule has no bound empty level, its LUMO is a state of its box. The dipole is the whole cell's, and is positive where its positive end is on top. Bader's charges are from VASP's smooth valence density, in basins that critic2 found, and in tests lay up to 0.23 e from those of our DFT code (about 6% of Si's, and 10% of H's). Bader's charges are left out where their basins were doubtful, and on a slab with covalent bonds between like atoms, where their signs can mislead. Hirshfeld's are on another scale, and are usually several times smaller. ", "in_order": [{"state": "the surface before the step", "is": "a minimum", "lengths_Å": {"O105–H109": 0.96}, "stiff_vibrations_per_cm": [3773], "bonded_neighbours_Å": {"O105": "H109 0.96, Si81 1.63", "H109": "O105 0.96"}, "bader_charges_e": {"O105": -1.49, "H109": 0.69}, "hirshfeld_charges_e": {"O105": -0.28, "H109": 0.17}, "gap_eV": {"r²SCAN+rVV10": 6.71, "HSE06-D3(BJ)": 7.75}, "band_edges_from_the_vacuum_eV": {"r²SCAN+rVV10": {"highest_filled": -8.31, "lowest_empty": -1.6}, "HSE06-D3(BJ)": {"highest_filled": -9.2, "lowest_empty": -1.44}}, "dipole_e_Å": -0.1}, {"state": "the first arriving gas", "is": "a molecule of SiCH₃Cl₃", "lengths_Å": {"Si113–Cl118": 2.04}, "stiff_vibrations_per_cm": [1437, 1438, 3035, 3127, 3128], "bonded_neighbours_Å": {"Si113": "C114 1.84, Cl119 2.04, Cl120 2.04, Cl118 2.04", "Cl118": "Si113 2.04"}, "bader_charges_e": {"Si113": 2.86, "Cl118": -0.75}, "hirshfeld_charges_e": {"Si113": 0.37, "Cl118": -0.11}, "homo_lumo_gap_eV": {"r²SCAN+rVV10": 7.51, "HSE06-D3(BJ)": 8.06}}, {"state": "the second arriving gas", "is": "a molecule of C₅H₅N", "stiff_vibrations_per_cm": [1390, 1407, 1505, 3133, 3138], "bonded_neighbours_Å": {"N124": "C123 1.33, C125 1.33"}, "hirshfeld_charges_e": {"N124": -0.17}, "homo_lumo_gap_eV": {"r²SCAN+rVV10": 4.55, "HSE06-D3(BJ)": 5.77}}, {"state": "the adsorbed complex", "is": "a minimum off the path, the lowest that was found with the gas whole, which may lie at another site", "energy_eV": -1.42, "lengths_Å": {"Si113–Cl118": 2.05, "N124–H109": 1.59, "N124–O105": 2.61}, "bonded_neighbours_Å": {"O105": "H109 1.03, Si81 1.61", "H109": "O105 1.03", "Si113": "C114 1.83, Cl120 2.04, Cl119 2.04, Cl118 2.05", "Cl118": "Si113 2.05", "N124": "C125 1.34, C123 1.34"}, "hirshfeld_charges_e": {"O105": -0.31, "H109": 0.09, "Si113": 0.38, "Cl118": -0.06, "N124": -0.08}, "gap_eV": {"r²SCAN+rVV10": 4.98, "HSE06-D3(BJ)": 5.85}, "dipole_e_Å": 0.19}, {"state": "the path's start", "is": "a minimum", "energy_eV": -1.17, "lengths_Å": {"Si113–O105": 3.54, "O105–H109": 1.01, "Si113–Cl118": 2.06, "H109–N124": 1.64, "H109–Cl118": 4.13}}, {"state": "the saddle", "is": "a saddle", "energy_eV": -0.78, "lengths_Å": {"Si113–O105": 2.38, "O105–H109": 1.37, "Si113–Cl118": 2.09, "H109–N124": 1.15, "H109–Cl118": 4.07}, "angles_deg": {"H109–O105–Si113": 111, "Cl118–Si113–O105": 83}, "bonded_neighbours_Å": {"O105": "Si81 1.59", "H109": "N124 1.15", "Si113": "C114 1.85, Cl120 2.06, Cl118 2.09, Cl119 2.14", "Cl118": "Si113 2.09", "N124": "H109 1.15, C125 1.34, C123 1.34"}, "hirshfeld_charges_e": {"O105": -0.35, "H109": 0.09, "Si113": 0.38, "Cl118": -0.06, "N124": -0.02}, "gap_eV": {"r²SCAN+rVV10": 4.14, "HSE06-D3(BJ)": 5.25}, "dipole_e_Å": 0.21}, {"state": "the path's end", "is": "a minimum", "energy_eV": -2.34, "lengths_Å": {"Si113–O105": 1.63, "O105–H109": 3.34, "Si113–Cl118": 3.77, "H109–N124": 1.06, "H109–Cl118": 1.99}, "bonded_neighbours_Å": {"O105": "Si81 1.63, Si113 1.63", "H109": "N124 1.06", "Si113": "O105 1.63, C114 1.84, Cl119 2.05, Cl120 2.05", "Cl118": "none", "N124": "H109 1.06, C123 1.34, C125 1.34"}, "hirshfeld_charges_e": {"O105": -0.3, "H109": 0.09, "Si113": 0.43, "Cl118": -0.3, "N124": 0.0}, "gap_eV": {"r²SCAN+rVV10": 3.29, "HSE06-D3(BJ)": 4.29}, "dipole_e_Å": 0.16}, {"state": "the surface after the step", "is": "a minimum", "lengths_Å": {"Si113–O105": 1.62}, "stiff_vibrations_per_cm": [1433, 1439, 3025, 3110, 3125], "bonded_neighbours_Å": {"O105": "Si81 1.62, Si113 1.62", "Si113": "O105 1.62, C114 1.83, Cl120 2.04, Cl119 2.05"}, "bader_charges_e": {"O105": -1.63, "Si113": 2.95}, "hirshfeld_charges_e": {"O105": -0.3, "Si113": 0.43}, "gap_eV": {"r²SCAN+rVV10": 6.59, "HSE06-D3(BJ)": 7.51}, "band_edges_from_the_vacuum_eV": {"r²SCAN+rVV10": {"highest_filled": -8.13, "lowest_empty": -1.54}, "HSE06-D3(BJ)": {"highest_filled": -8.91, "lowest_empty": -1.4}}, "dipole_e_Å": -0.04}, {"state": "the leaving gas", "is": "a molecule of C₅H₆NCl", "lengths_Å": {"H109–N124": 1.4, "H109–Cl118": 1.45}, "stiff_vibrations_per_cm": [1389, 1454, 1539, 3166, 3168], "bonded_neighbours_Å": {"H109": "Cl118 1.45", "Cl118": "H109 1.45", "N124": "C125 1.33, C123 1.33"}, "hirshfeld_charges_e": {"H109": 0.04, "Cl118": -0.36, "N124": -0.05}, "homo_lumo_gap_eV": {"r²SCAN+rVV10": 3.56, "HSE06-D3(BJ)": 4.62}}]}, "structures": {"about": "Positions in Å of the reacting groups and the atoms that hold them, with the vacuum along +z. The slab is periodic in its plane, so two bonded atoms may be printed a cell apart. The minima and saddles are r²SCAN+rVV10's.", "the path's start": "Si81 5.07 12.21 12.86; O105 5.01 11.71 14.37; H109 4.41 11.02 14.81; Si113 6.10 14.34 16.48; C114 7.50 13.39 15.78; H115 8.10 14.01 15.10; H116 7.12 12.52 15.23; H117 8.14 13.07 16.60; Cl118 4.82 15.12 15.06; Cl119 6.81 15.98 17.49; Cl120 4.98 13.22 17.76; C121 3.81 7.38 17.13; C122 4.90 8.22 17.27; C123 4.90 9.43 16.58; N124 3.89 9.82 15.80; C125 2.83 9.00 15.67; C126 2.75 7.78 16.32; H127 3.78 6.43 17.64; H128 5.75 7.95 17.89; H129 5.75 10.11 16.63; H130 2.04 9.36 15.03; H131 1.88 7.15 16.17", "the saddle": "Si81 5.09 12.22 12.94; O105 4.96 11.88 14.49; H109 4.50 10.76 15.14; Si113 5.82 13.48 16.03; C114 7.44 12.71 15.58; H115 8.07 13.45 15.08; H116 7.36 11.82 14.96; H117 7.94 12.48 16.53; Cl118 4.71 14.82 14.87; Cl119 6.61 14.99 17.31; Cl120 4.60 12.51 17.37; C121 3.80 7.35 16.85; C122 5.01 8.00 17.04; C123 5.21 9.23 16.44; N124 4.25 9.79 15.70; C125 3.07 9.19 15.52; C126 2.81 7.95 16.08; H127 3.63 6.37 17.29; H128 5.81 7.56 17.63; H129 6.13 9.79 16.51; H130 2.35 9.73 14.91; H131 1.86 7.47 15.90", "the path's end": "Si81 5.14 12.26 12.80; O105 5.12 11.66 14.31; H109 2.43 10.87 16.13; Si113 6.03 12.09 15.60; C114 7.81 11.68 15.41; H115 8.22 12.16 14.52; H116 7.94 10.60 15.32; H117 8.37 12.02 16.28; Cl118 2.34 12.84 15.88; Cl119 5.82 14.09 16.00; Cl120 5.30 11.05 17.21; C121 1.28 7.28 15.94; C122 2.59 7.60 15.60; C123 3.01 8.91 15.69; N124 2.15 9.85 16.13; C125 0.88 9.58 16.44; C126 0.41 8.29 16.36; H127 0.92 6.26 15.84; H128 3.28 6.85 15.24; H129 3.99 9.24 15.41; H130 0.28 10.44 16.73; H131 -0.62 8.08 16.60"}, "run_times": ["search for the step's paths with the learned potential PET-MAD and D3(BJ) (131 atoms): 9,896 s on 16 vCPUs (AMD EPYC).", "first guesses at the step's saddles with the learned potential PET-MAD and D3(BJ) (131 atoms): 468 s on 16 vCPUs (AMD EPYC).", "searches for saddles and their ends with a learned potential, and not DFT, 3 runs (131 atoms): 18 to 362 s each on one shared H100.", "relaxations with a learned potential, and not DFT, 2 runs (118 to 131 atoms): 41 to 51 s each on one shared H100.", "checks of the proposed structures with the learned potential PET-MAD and D3(BJ), 2 runs (131 atoms): 47 to 406 s each on 8 vCPUs (AMD EPYC).", "search for the lowest product with the learned potential PET-MAD and D3(BJ) (131 atoms): 535 s on 16 vCPUs (AMD EPYC).", "single points of a molecule or a capped cluster in HSE06-D3(BJ), ωB97M-V, r²SCAN+rVV10, in a triple-zeta basis, in PySCF, 5 runs (6 to 13 atoms): 34 to 170 s each on 8 vCPUs (AMD EPYC, Intel Xeon).", "single points of a molecule or a capped cluster in HSE06-D3(BJ), ωB97M-V, r²SCAN+rVV10, in a triple-zeta basis, in PySCF, 3 runs (25 atoms): 228 to 255 s each on 16 vCPUs (AMD EPYC, Intel Xeon)."]}